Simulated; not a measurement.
{"formula": "NbIr4Al3", "space_group": "P4/mmm", "property": "relaxed structure and formation energy", "method": {"name": "r²SCAN", "program": "our DFT code", "known_error": "On alloys and other crystals with few anions or none in our tests, it missed measured formation enthalpies by 0.05 eV per atom and volumes by 1.5% on average. Its competing phases and elements may have used any of our builds. Put on one zero, their energies agreed within 0.13 meV per atom in nine of ten, but about one magnetic run in fifty ended in another state."}, "notes": ["A learned potential took the relaxation's first steps, and DFT finished it. No distortion of lower symmetry was looked for, except any that an order of spins or orbitals brings, so the crystal may be unstable against one.", "The values with spin–orbit coupling rest on a further run, with no atom moved. All the others leave it out. In our tests on six compounds, our DFT code and VASP differed by 0.01 eV per atom on average in the coupling's effect on the formation energy.", "The hull is built from a list of measured and predicted phases of these elements, in the same method. Most of those were relaxed by a learned potential and then loosely by DFT, which in a few left the potential's cell as it was.", "In our tests the cohesive energies of 22 transition metals missed by 0.4 eV per atom on average, and a compound carries its elements' errors in proportion.", "The states at the Fermi level are averaged over about 0.1 eV.", "A label such as Ir1 counts that element's sites, in the structure's order.", "The formation energy is relative to bcc Nb, fcc Ir and fcc Al.", "Our list of phases has no other structure of this formula, so none was compared."], "structure": {"cell": {"a": 2.93, "c": 13.055}, "sites": [["Nb", "1a", 0, 0, 0], ["Ir", "2h", 0.5, 0.5, 0.1475], ["Ir", "2h", 0.5, 0.5, 0.3839], ["Al", "1b", 0, 0, 0.5], ["Al", "2g", 0, 0, 0.2628]], "relaxed_in": "r²SCAN", "before_relaxation": {"source": "a guess, made by putting other elements into another crystal's structure, and relaxing or resizing it with learned potentials", "space_group": "P4/mmm", "cell": {"a": 2.945, "c": 13.015}, "sites": [["Nb", "1a", 0, 0, 0], ["Ir", "2h", 0.5, 0.5, 0.1465], ["Ir", "2h", 0.5, 0.5, 0.3833], ["Al", "1b", 0, 0, 0.5], ["Al", "2g", 0, 0, 0.2626]]}}, "values": {"formation_energy_eV_per_atom": -0.974, "energy_above_hull_meV_per_atom": 0, "cohesive_energy_eV_per_atom": 6.69, "band_gap_eV": 0.0, "states_at_fermi_level_per_eV_per_atom": 0.22, "unenhanced_sommerfeld_coefficient_mJ_per_K2_per_mol_of_atoms": 0.51, "density_g_per_cm3": 13.97, "volume_Å3_per_atom": 14.01, "magnetic_order": "none", "formation_energy_with_spin_orbit_eV_per_atom": -0.95, "band_gap_with_spin_orbit_eV": 0.0, "states_at_fermi_level_with_spin_orbit_per_eV_per_atom": 0.22, "dimensions_of_bonding": 3, "is_polar": false, "nearest_neighbours_Å": {"Ir–Al": 2.56, "Nb–Ir": 2.83}, "neighbours": {"Nb": "8 Ir at 2.83 Å and 4 Nb at 2.93 Å [cuboctahedron]", "Ir1": "4 Al at 2.56 Å, 4 Nb at 2.83 Å and 5 Ir (4 at 2.93 and 1 at 3.08 Å)", "Ir2": "8 Al (4 at 2.57 and 4 at 2.61 Å) and 6 Ir (4 at 2.93, 1 at 3.03 and 1 at 3.08 Å)", "Al1": "8 Ir at 2.57 Å and 4 Al at 2.93 Å", "Al2": "8 Ir (4 at 2.56 and 4 at 2.61 Å) and 4 Al at 2.93 Å"}, "shortest_distances_of_other_pairs_Å": {"Nb–Al": 3.43}, "lowest_mixture_of_other_formulas": [{"formula": "NbIr5Al4", "space_group": "P4/mmm", "share_of_atoms": 0.625, "formation_energy_eV_per_atom": -0.988, "structure_is_from": "Alexandria"}, {"formula": "NbIr3Al2", "space_group": "P4/mmm", "share_of_atoms": 0.375, "formation_energy_eV_per_atom": -0.943, "structure_is_from": "Alexandria"}], "energy_above_that_mixture_meV_per_atom": -3}, "notes_on_the_results": {"notes": ["The relaxed crystal is itself among the listed phases, one built by analogy with a form of Ir₄BeAl₃.", "No lower state came from starting with parallel or opposed spins."]}, "run_times": {"relaxation_and_ground_state": ["The learned potential PET-MAD, first guess at the structure, which DFT may not use (8 atoms): 15 s on 4 vCPUs (AMD EPYC).", "Our DFT code, r²SCAN single point, 9 runs: from 7 s (8 atoms, 288 k-points, light settings) to 22 s (16 atoms, 144 k-points, spin-polarised, light settings) on 4 vCPUs (AMD EPYC), summing to 2.1 min.", "Our DFT code, r²SCAN single point (16 atoms, 144 k-points, spin-polarised, light settings): 10 s on 16 vCPUs (AMD EPYC).", "Our DFT code, r²SCAN relaxation (8 atoms, 324 k-points, 5 steps): 10 s on 4 vCPUs (AMD EPYC).", "Our DFT code, r²SCAN relaxation (8 atoms, 864 k-points, 4 steps): 10 s on 16 vCPUs (AMD EPYC).", "Our DFT code, r²SCAN single point with band energies (8 atoms, 507 k-points, bands at 207 k-points): 21 s on 4 vCPUs (AMD EPYC).", "Our DFT code, r²SCAN single point with density of states (8 atoms, 200 k-points, 1,600-point k-mesh for the density of states): 14 s on 4 vCPUs (AMD EPYC).", "Our DFT code, r²SCAN+SOC single point with density of states (8 atoms, 200 k-points, 1,600-point k-mesh for the density of states): 15 s on 16 vCPUs (AMD EPYC).", "Together these used 22 vCPU-minutes."]}}